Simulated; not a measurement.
{"formula": "La2MgNi4Sb3", "space_group": "P-4m2", "property": "Bader charges", "method": {"name": "r²SCAN, with Bader's analysis of the density", "program": "our DFT code", "known_error": "In our tests on over 100 crystals, our DFT code's and VASP's mean charges of an element differed by 0.01 e in the median, and by about 0.3 e at most, in perchlorates, where our DFT code's match a calculation with all the electrons."}, "notes": ["Sites are numbered by element in the order of the structure's list, and are given only where an element's atoms differ by 0.05 e or more.", "A Bader charge is not an oxidation state: in a salt it's usually smaller, and in an alloy it also counts how the atoms share the space.", "Our own script averages the atoms' charges, and gives any maximum of the density on a bond between two like atoms of a non-metal or metalloid to those atoms.", "Electrons between the atoms, as in an electride, count as an atom's unless the density has a maximum there.", "The values leave out spin–orbit coupling."], "structure": {"cell": {"a": 4.38, "c": 10.326}, "sites": [["La", "2g", 0, 0.5, 0.2628], ["Mg", "1a", 0, 0, 0], ["Ni", "1c", 0.5, 0.5, 0.5], ["Ni", "1d", 0, 0, 0.5], ["Ni", "2g", 0, 0.5, 0.8691], ["Sb", "1b", 0.5, 0.5, 0], ["Sb", "2g", 0, 0.5, 0.6273]], "relaxed_in": "r²SCAN", "starting_structure": "a calculated one from the Alexandria database"}, "values": {"mean_charges_e": {"La": 1.5, "Mg": 1.46, "Ni": -0.67, "Sb": -0.6}, "charges_of_unlike_sites_e": {"Ni1": -0.34, "Ni2": -0.32, "Ni3": -1.0, "Sb1": -0.8, "Sb2": -0.5}, "mean_basin_volumes_Å3": {"La": 22.2, "Mg": 6.8, "Ni": 17.6, "Sb": 25.5}}, "ground_state": {"method": "r²SCAN", "program": "our DFT code", "energy_above_hull_meV_per_atom": 45, "magnetic_order": "none"}, "run_times": {"this_property": ["Our DFT code, r²SCAN single point with Bader charges (10 atoms, 432 k-points): 49 s on 4 vCPUs (AMD EPYC)."]}}